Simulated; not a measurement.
{"formula": "Sr2FeO3Br", "space_group": "P4/nmm", "property": "surface energy and band edges", "of": {"face": "(0 0 1)", "termination": "Br, with Sr at 1.39 Å beneath it as cut"}, "method": {"name": "r²SCAN+U+rVV10 (U = 2.5 eV on Fe) on a slab, with HSE06 for the band edges that are marked so", "program": "dft", "known_error": "Magnets with a gap are untested, and on ten faces of other crystals ionisation energies were on average 0.8 eV too low in r²SCAN and 0.4 eV off in HSE06, and up to 1.7 and 1.1 too low. No slab in those tests had a U."}, "notes": ["The slab was started in the crystal's magnetic order, and no other was tried at the face.", "Layers, chains or molecules can stay where the learned potential left them, with forces under the limit, so the outer atoms' moves are unsure.", "The moments are sizes, for each element's outermost atoms, however deep those lie. Each is within a sphere whose radius is about 0.4 of its atom's shortest bond, so a change in that bond at the face changes the value by that alone.", "The cut breaks only long contacts, 13.0 Sr–Br (3.96 Å) per nm², for the two new faces together.", "With a U, the d or f electrons at a face may have several states, and no other was sought.", "The slab is bare and stoichiometric. A learned potential (PET-OMat) chose its cut and starting positions, from which r²SCAN+U+rVV10 relaxed it, with its middle held. A reconstruction may have been missed.", "The remaining notes are on the crystal's structure and ground state.", "In our tests on oxides, the gap in r²SCAN with a U missed measured ones by 0.5 eV on average, and was about as often too wide as too narrow.", "r²SCAN+U+rVV10 can choose the wrong magnetic order, or give one to a crystal that really has none."], "structure": {"origin_choice": 2, "cell": {"a": 3.929, "c": 15.15}, "sites": [["Sr", "2c", 0.25, 0.25, 0.0905], ["Sr", "2c", 0.25, 0.25, 0.3234], ["Fe", "2c", 0.25, 0.25, 0.8048], ["O", "2c", 0.25, 0.25, 0.9299], ["O", "4f", 0.75, 0.25, 0.2168], ["Br", "2c", 0.25, 0.25, 0.5848]], "relaxed_in": "r²SCAN+U+rVV10 (U = 2.5 eV on Fe)", "starting_structure": "a measured one from the Crystallography Open Database", "slab": {"atoms": 56, "thickness_A": 30.3, "surface_cell": {"a": 5.56, "b": 5.56, "gamma": 90.0}}}, "values": {"surface_energy_J_per_m2": 0.16, "ionisation_energy_eV": 6.62, "electron_affinity_eV": 3.76, "ionisation_energy_hse06_eV": 7.24, "electron_affinity_hse06_eV": 3.34, "gap_at_face_eV": 2.86, "tensile_surface_stress_averaged_over_directions_N_per_m": 0.5, "outer_atoms_move_out_from_slab_middle_A": {"Br": 0.04}, "moment_within_spheres_of_topmost_atoms_μB": {"Fe": 3.76}, "their_moment_within_spheres_in_the_crystal_μB": {"Fe": 3.76}}, "ground_state": {"method": "r²SCAN+U+rVV10", "program": "dft", "energy_above_hull_meV_per_atom": 0, "magnetic_order": "antiferromagnetic"}, "run_times": {"this_property": ["The learned potential PET-OMat, first guess at the structure, which DFT may not use (28 atoms): 12 s on 4 vCPUs (AMD EPYC).", "The learned potential PET-OMat, screening and relaxations of candidate slabs, 2 runs: 3.6 min (at most 96 atoms, 6 faces) and 10 min (at most 200 atoms, 9 faces) on 16 vCPUs (AMD EPYC).", "r²SCAN+U+rVV10 relaxation in a fixed cell, 2 runs (9 k-points, spin-polarised, cell with vacuum): 14 s (28 atoms, 4 steps) and 26 s (56 atoms, 2 steps) on 16 vCPUs (AMD EPYC).", "r²SCAN+U+rVV10 single point, 2 runs (16 k-points, spin-polarised, cell with vacuum): 16 s (28 atoms) and 42 s (56 atoms) on 16 vCPUs (AMD EPYC).", "r²SCAN+U+rVV10 single point (28 atoms, 9 k-points, spin-polarised, cell with vacuum): 21 s on 4 vCPUs (AMD EPYC).", "r²SCAN+U+rVV10 single point (28 atoms, 32 k-points, spin-polarised): 18 s on 16 vCPUs (AMD EPYC).", "r²SCAN+U+rVV10 single point with band energies, 2 runs (16 k-points, spin-polarised): 11 s (28 atoms, bands at 1 k-point) and 2.2 min (56 atoms, bands at 28 k-points, cell with vacuum) on 16 vCPUs (AMD EPYC).", "HSE06 single point with band energies (28 atoms, 16 k-points, bands at 2 k-points, spin-polarised): 76 s on 16 vCPUs (AMD EPYC).", "HSE06 single point (28 atoms, 9 k-points, spin-polarised, cell with vacuum): 1.7 min on 16 vCPUs (AMD EPYC).", "Together these used 5.7 vCPU-hours."]}}